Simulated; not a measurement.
{"formula": "CuCoV4O12", "space_group": "P1", "property": "magnetic ground state among collinear orders", "method": {"name": "r²SCAN+U (U = 2.3 eV on Co and 1 eV on V)", "program": "dft", "known_error": "On oxides and halides with a U in our tests, it told rightly whether a magnet has a net moment or is an antiferromagnet in 158 of 184, missed measured ordered moments by 0.3 μB on average, and gave an order to 10 of 11 that really have none. Its competing phases and elements may have used one too. Put on one zero, their energies agreed within 0.13 meV per atom in nine of ten, but about one magnetic run in fifty ended in another state."}, "notes": ["The moments are spins alone, and a site's is that within a sphere whose radius is about 0.4 of its atom's shortest bond.", "A label such as V2 counts that element's sites, in the structure's order.", "r²SCAN binds monovalent Cu in oxides too weakly against divalent Cu and the metal, by about 0.1 eV for each Cu atom in our test against measurement. So it makes Cu₂O unstable against CuO and Cu, though the real one is stable.", "With a U, an order of the d orbitals can distort a crystal far more than it really does."], "caution": "Some of these results are doubtful; see the notes after them.", "structure": {"cell": {"a": 5.845, "b": 6.562, "c": 6.577, "alpha": 83.76, "beta": 76.05, "gamma": 75.6}, "sites": [["Cu", "1a", 0, 0, 0], ["Co", "1a", 0.5035, 0.8359, 0.1631], ["V", "1a", 0.0143, 0.5289, 0.8769], ["V", "1a", 0.4853, 0.3073, 0.2942], ["V", "1a", 0.5182, 0.7083, 0.6917], ["V", "1a", 0.9916, 0.1203, 0.4715], ["O", "1a", 0.023, 0.2927, 0.9972], ["O", "1a", 0.1, 0.9509, 0.2739], ["O", "1a", 0.1917, 0.2873, 0.4383], ["O", "1a", 0.3063, 0.5448, 0.7362], ["O", "1a", 0.4227, 0.8832, 0.8756], ["O", "1a", 0.4676, 0.5412, 0.1719], ["O", "1a", 0.5276, 0.833, 0.4597], ["O", "1a", 0.5855, 0.1239, 0.1181], ["O", "1a", 0.6995, 0.2656, 0.4555], ["O", "1a", 0.8141, 0.5635, 0.7085], ["O", "1a", 0.9012, 0.7262, 0.0472], ["O", "1a", 0.983, 0.9986, 0.7068]], "relaxed_in": "r²SCAN+U (U = 2.3 eV on Co and 1 eV on V)", "starting_structure": "a calculated one from the Alexandria database"}, "values": {"magnetic_order": "antiferromagnetic", "kind_of_order_is_decided_in_this_method": false, "net_moment_μB_per_formula_unit": 0.0, "site_moments_μB": {"Cu": [0.69, -0.69], "Co": [2.56, -2.56], "V2": [0.03, -0.03], "V1": [0.04, -0.04], "O11": [0.07, -0.07], "O2": [0.07, -0.07], "O12": [0.04, -0.04], "O1": [0.05, -0.05]}, "list_of_orders": [{"order": "the ground state's order (spins opposed in none of the Co–Cu pairs at 3.25 Å, none at 3.27 Å, none at 5.61 Å and all at 5.66 Å)", "energy_meV_per_magnetic_atom": -0.4}, {"order": "spins opposed in none of the Co–Cu pairs at 3.25 Å, all at 3.27 Å, none at 5.61 Å and all at 5.66 Å", "energy_meV_per_magnetic_atom": -0.2}, {"order": "spins opposed in none of the Co–Cu pairs at 3.25 Å, none at 3.27 Å, all at 5.61 Å and none at 5.66 Å", "energy_meV_per_magnetic_atom": -0.2}, {"order": "parallel spins", "energy_meV_per_magnetic_atom": 0}, {"order": "spins opposed in all of the Co–Cu pairs at 3.25 Å, none at 3.27 Å, all at 5.61 Å and all at 5.66 Å", "energy_meV_per_magnetic_atom": 0.4}, {"order": "Co opposed to Cu (spins opposed in all of the Co–Cu pairs at 3.25 Å, all at 3.27 Å, all at 5.61 Å and all at 5.66 Å)", "energy_meV_per_magnetic_atom": 0.5}]}, "ground_state": {"method": "r²SCAN+U", "program": "dft", "energy_above_hull_meV_per_atom": 9}, "notes_on_the_results": {"notes": ["By their coarse meshes of k-points, the list's energies can be several meV off.", "The lowest orders that were compared lie within 1 meV per magnetic atom of each other, so in this method the crystal would order only below about 10 K, if at all, unless other pairs of spins couple more strongly.", "The crystal's structure is within 0.1 Å of space group C2.", "The crystal's relaxation began in space group C2 with 18 atoms in the primitive cell, and didn't keep that symmetry.", "The magnetic order is undecided, since the lowest states are too close to rank with confidence. One of them has a net moment of 4.0 μB per formula unit, and the values are for another. Spins are parallel out to 5.61 Å, and opposed in all of the Co–Cu pairs at 5.66 Å and in none of the Co–Co pairs at 5.84 Å. The spins form (001) layers 1.0 to 5.3 Å apart, two up and two down.", "This is the lowest state found from 19 collinear starts. The list's distances and energies, per Cu or Co atom, are from rougher runs with fewer k-points, on the structure relaxed from parallel spins. With the full k-points, and relaxed only where that promised a gain, this state lies 0.4 meV per Cu or Co atom below parallel spins. Relaxing this order promised next to no gain, so its structure is the one to which the parallel start relaxed. The gap depends on the order: in r²SCAN+U and on the same k-points, another state, with a net moment of 4.0 μB per formula unit, has a gap that is 0.08 eV narrower. The list leaves out further states, from 0.0 up.", "The electrons with a U may settle in several states, and this is the lowest that a search found in this cell. The orbitals with a U have less symmetry than the starting structure, and the atoms were free to follow.", "The crystal has moments on Cu, which has no U, and in our tests on such compounds the gap in r²SCAN+U was typically a third of HSE06's."]}}